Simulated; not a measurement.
{"series": "Atoms on a site of Si, in monolayer MoSi₂N₄", "what_changes": "what is put in", "about": "These values are gathered from the members' own records, and the series may have further members that aren't given here. A pair of members is compared in the methods that have both. The methods disagree on it if two put it in opposite orders, each by more than any stated margin, and it's otherwise too close to tell if one is within that margin. Signs are counted likewise. A percentage is null where the mean size is within the margin. Agreement between methods doesn't show that they're right.", "quantities": [{"quantity": "the neutral defect's formation energy, with every element from its own phase, in eV", "methods_and_checks": ["Plane-wave DFT, of single defects or pairs in free-standing monolayers, in cells of 72 to 252 sites at Γ, with no spin–orbit coupling. Each charge's lowest shape and spin was searched for, and charged cells are corrected to a lone defect. HSE06, r²SCAN+rVV10 and rev-vdW-DF2 are relaxed on their own lattices. The screened hybrid, whose exact exchange follows the sheet's screening, is a single point on HSE06's structure. X_Y is X on a site of Y, v a vacancy, ad an adatom and i an interstitial. The levels missed their lab check, by about 15% of the gap against 12 that were measured on substrates, and ordered those no better than chance. HSE06's type of doping was right in 24 of 26 cases. No formation energy was checked against a measurement."], "members": [{"member": "v_Si", "note": "In rev-vdW-DF2 a carrier spreads over the cell, unlike in HSE06.", "HSE06": 10.7, "r²SCAN+rVV10": 9.91, "rev-vdW-DF2": 9.2}, {"member": "N_Si", "HSE06": 9.65, "r²SCAN+rVV10": 9.46, "rev-vdW-DF2": 8.82}, {"member": "Mg_Si", "note": "The defect overlaps its images, so this value depends on the cell's size. In r²SCAN+rVV10 it moves by +0.15 eV from Γ to the zone's boundary. At the charge 0, r²SCAN+rVV10 has another shape or spin than HSE06, and rev-vdW-DF2 starts from that.", "HSE06": 3.33, "r²SCAN+rVV10": 2.68, "rev-vdW-DF2": 2.39}, {"member": "Al_Si", "note": "A carrier spreads over the cell, so this value depends on the cell's size. In r²SCAN+rVV10 it moves by +0.11 eV from Γ to the zone's boundary.", "HSE06": 0.62, "r²SCAN+rVV10": 0.26, "rev-vdW-DF2": 0.14}, {"member": "Zn_Si", "HSE06": 4.66, "r²SCAN+rVV10": 4.05, "rev-vdW-DF2": 3.81}, {"member": "Ga_Si", "note": "A carrier spreads over the cell, so this value depends on the cell's size. In r²SCAN+rVV10 it moves by +0.10 eV from Γ to the zone's boundary.", "HSE06": 2.7, "r²SCAN+rVV10": 2.37, "rev-vdW-DF2": 2.34}, {"member": "Ge_Si", "HSE06": 2.59, "r²SCAN+rVV10": 2.62, "rev-vdW-DF2": 2.58}, {"member": "Mo_Si", "HSE06": 4.53, "r²SCAN+rVV10": 4.57, "rev-vdW-DF2": 4.57}, {"member": "In_Si", "note": "In r²SCAN+rVV10 and rev-vdW-DF2 a carrier spreads over the cell, unlike in HSE06.", "HSE06": 4.91, "r²SCAN+rVV10": 4.44, "rev-vdW-DF2": 4.41}, {"member": "Sn_Si", "HSE06": 4.44, "r²SCAN+rVV10": 4.3, "rev-vdW-DF2": 4.22}, {"member": "Sb_Si", "HSE06": 4.6, "r²SCAN+rVV10": 4.36, "rev-vdW-DF2": 4.1}], "agreement": {"margin": 0.1, "all methods": {"on_each_member's_sign": {"agree": 11, "disagree": 0}, "on_each_pair's_order": {"agree": 44, "disagree": 6, "too_close_to_tell": 5}}, "r²SCAN+rVV10 against HSE06": {"on_each_member's_sign": {"agree": 11, "disagree": 0}, "on_each_pair's_order": {"agree": 45, "disagree": 4, "too_close_to_tell": 6}, "mean_difference": -0.337, "mean_absolute_difference_as_percent_of_the_mean_size": 7.3, "mean_absolute_difference_in_changes_between_members_as_percent_of_their_mean_size": 10.2}, "rev-vdW-DF2 against HSE06": {"on_each_member's_sign": {"agree": 11, "disagree": 0}, "on_each_pair's_order": {"agree": 45, "disagree": 6, "too_close_to_tell": 4}, "mean_difference": -0.559, "mean_absolute_difference_as_percent_of_the_mean_size": 11.8, "mean_absolute_difference_in_changes_between_members_as_percent_of_their_mean_size": 16.2}}}, {"quantity": "the (+1/0) level, in eV above the middle of each method's own gap", "methods_and_checks": ["Plane-wave DFT, of single defects or pairs in free-standing monolayers, in cells of 72 to 252 sites at Γ, with no spin–orbit coupling. Each charge's lowest shape and spin was searched for, and charged cells are corrected to a lone defect. HSE06, r²SCAN+rVV10 and rev-vdW-DF2 are relaxed on their own lattices. The screened hybrid, whose exact exchange follows the sheet's screening, is a single point on HSE06's structure. X_Y is X on a site of Y, v a vacancy, ad an adatom and i an interstitial. The levels missed their lab check, by about 15% of the gap against 12 that were measured on substrates, and ordered those no better than chance. HSE06's type of doping was right in 24 of 26 cases. No formation energy was checked against a measurement."], "members": [{"member": "v_Si", "note": "No such level was found in or near the gap."}, {"member": "N_Si", "note": "HSE06's gap is 2.28 eV. At the charge +1 the carrier is lower when spread over the cell in HSE06 and r²SCAN+rVV10, where a higher state that holds it is counted.", "HSE06": -1.46, "screened hybrid": -1.66, "r²SCAN+rVV10": -1.76, "rev-vdW-DF2": -1.66}, {"member": "Mg_Si", "note": "No such level was found in or near the gap."}, {"member": "Al_Si", "note": "No such level was found in or near the gap."}, {"member": "Zn_Si", "note": "No such level was found in or near the gap."}, {"member": "Ga_Si", "note": "No such level was found in or near the gap."}, {"member": "Ge_Si", "note": "No such level was found in or near the gap."}, {"member": "Mo_Si", "note": "HSE06's gap is 2.28 eV.", "HSE06": -0.99, "screened hybrid": -1.03, "r²SCAN+rVV10": -1.01, "rev-vdW-DF2": -0.8}, {"member": "In_Si", "note": "No such level was found in or near the gap."}, {"member": "Sn_Si", "note": "No such level was found in or near the gap."}, {"member": "Sb_Si", "note": "HSE06's gap is 2.28 eV.", "HSE06": -1.27, "screened hybrid": -1.24, "r²SCAN+rVV10": -1.13, "rev-vdW-DF2": -1.04}], "agreement": {"margin": 0.1, "all methods": {"on_each_member's_sign": {"agree": 3, "disagree": 0}, "on_each_pair's_order": {"agree": 3, "disagree": 0}}, "screened hybrid against HSE06": {"on_each_member's_sign": {"agree": 3, "disagree": 0}, "on_each_pair's_order": {"agree": 3, "disagree": 0}, "mean_difference": -0.07, "mean_absolute_difference_as_percent_of_the_mean_size": 7.3, "mean_absolute_difference_in_changes_between_members_as_percent_of_their_mean_size": 48.9}, "r²SCAN+rVV10 against HSE06": {"on_each_member's_sign": {"agree": 3, "disagree": 0}, "on_each_pair's_order": {"agree": 3, "disagree": 0}, "mean_difference": -0.06, "mean_absolute_difference_as_percent_of_the_mean_size": 12.4, "mean_absolute_difference_in_changes_between_members_as_percent_of_their_mean_size": 93.6}, "rev-vdW-DF2 against HSE06": {"on_each_member's_sign": {"agree": 3, "disagree": 0}, "on_each_pair's_order": {"agree": 3, "disagree": 0}, "mean_difference": 0.0733, "mean_absolute_difference_as_percent_of_the_mean_size": 16.7, "mean_absolute_difference_in_changes_between_members_as_percent_of_their_mean_size": 91.5}}}, {"quantity": "the (0/-1) level, in eV above the middle of each method's own gap", "methods_and_checks": ["Plane-wave DFT, of single defects or pairs in free-standing monolayers, in cells of 72 to 252 sites at Γ, with no spin–orbit coupling. Each charge's lowest shape and spin was searched for, and charged cells are corrected to a lone defect. HSE06, r²SCAN+rVV10 and rev-vdW-DF2 are relaxed on their own lattices. The screened hybrid, whose exact exchange follows the sheet's screening, is a single point on HSE06's structure. X_Y is X on a site of Y, v a vacancy, ad an adatom and i an interstitial. The levels missed their lab check, by about 15% of the gap against 12 that were measured on substrates, and ordered those no better than chance. HSE06's type of doping was right in 24 of 26 cases. No formation energy was checked against a measurement."], "members": [{"member": "v_Si", "note": "HSE06's gap is 2.28 eV. In rev-vdW-DF2 a carrier spreads over the cell, unlike in HSE06.", "HSE06": -0.8, "screened hybrid": -0.79, "r²SCAN+rVV10": -0.79, "rev-vdW-DF2": -0.74}, {"member": "N_Si", "note": "HSE06's gap is 2.28 eV.", "HSE06": -0.03, "screened hybrid": -0.01, "r²SCAN+rVV10": -0.06, "rev-vdW-DF2": -0.09}, {"member": "Mg_Si", "note": "HSE06's gap is 2.28 eV. At the charge 0, r²SCAN+rVV10 has another shape or spin than HSE06, and rev-vdW-DF2 starts from that.", "HSE06": -0.58, "screened hybrid": -0.59, "r²SCAN+rVV10": -0.53, "rev-vdW-DF2": -0.45}, {"member": "Al_Si", "note": "HSE06's gap is 2.28 eV. A carrier spreads over the cell, so this is a shallow, band-like level whose depth is mostly set by the cell's size, above all in the screened hybrid. In r²SCAN+rVV10 it moves by -0.11 eV from Γ to the zone's boundary.", "HSE06": -0.69, "screened hybrid": -0.66, "r²SCAN+rVV10": -0.57, "rev-vdW-DF2": -0.51}, {"member": "Zn_Si", "note": "HSE06's gap is 2.28 eV.", "HSE06": -0.64, "screened hybrid": -0.63, "r²SCAN+rVV10": -0.51, "rev-vdW-DF2": -0.43}, {"member": "Ga_Si", "note": "HSE06's gap is 2.28 eV. A carrier spreads over the cell, so this is a shallow, band-like level whose depth is mostly set by the cell's size, above all in the screened hybrid. In r²SCAN+rVV10 it moves by -0.11 eV from Γ to the zone's boundary.", "HSE06": -0.68, "screened hybrid": -0.66, "r²SCAN+rVV10": -0.57, "rev-vdW-DF2": -0.5}, {"member": "Ge_Si", "note": "No such level was found in or near the gap, though a (0/-2) level was."}, {"member": "Mo_Si", "note": "HSE06's gap is 2.28 eV.", "HSE06": 1.13, "screened hybrid": 1.1, "r²SCAN+rVV10": 1.03, "rev-vdW-DF2": 1.03}, {"member": "In_Si", "note": "HSE06's gap is 2.28 eV. In the screened hybrid, r²SCAN+rVV10, rev-vdW-DF2 and r²SCAN+rVV10 with spin–orbit coupling a carrier spreads over the cell, unlike in HSE06.", "HSE06": -0.66, "screened hybrid": -0.64, "r²SCAN+rVV10": -0.55, "rev-vdW-DF2": -0.48}, {"member": "Sn_Si", "note": "HSE06's gap is 2.28 eV.", "HSE06": 0.1, "screened hybrid": -0.08, "r²SCAN+rVV10": -0.23, "rev-vdW-DF2": -0.52}, {"member": "Sb_Si", "note": "HSE06's gap is 2.28 eV.", "HSE06": -0.24, "screened hybrid": -0.25, "r²SCAN+rVV10": -0.25, "rev-vdW-DF2": -0.2}], "agreement": {"margin": 0.1, "all methods": {"on_each_member's_sign": {"agree": 8, "disagree": 0, "too_close_to_tell": 2}, "on_each_pair's_order": {"agree": 28, "disagree": 2, "too_close_to_tell": 15}}, "screened hybrid against HSE06": {"on_each_member's_sign": {"agree": 8, "disagree": 0, "too_close_to_tell": 2}, "on_each_pair's_order": {"agree": 34, "disagree": 0, "too_close_to_tell": 11}, "mean_difference": -0.012, "mean_absolute_difference_as_percent_of_the_mean_size": 6.1, "mean_absolute_difference_in_changes_between_members_as_percent_of_their_mean_size": 9.0}, "r²SCAN+rVV10 against HSE06": {"on_each_member's_sign": {"agree": 8, "disagree": 0, "too_close_to_tell": 2}, "on_each_pair's_order": {"agree": 33, "disagree": 1, "too_close_to_tell": 11}, "mean_difference": 0.006, "mean_absolute_difference_as_percent_of_the_mean_size": 18.0, "mean_absolute_difference_in_changes_between_members_as_percent_of_their_mean_size": 24.7}, "rev-vdW-DF2 against HSE06": {"on_each_member's_sign": {"agree": 8, "disagree": 0, "too_close_to_tell": 2}, "on_each_pair's_order": {"agree": 28, "disagree": 2, "too_close_to_tell": 15}, "mean_difference": 0.02, "mean_absolute_difference_as_percent_of_the_mean_size": 31.7, "mean_absolute_difference_in_changes_between_members_as_percent_of_their_mean_size": 40.5}}}]}